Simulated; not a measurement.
{"property": "energy of a planar fault", "host": "Re", "host_structure": "hcp", "fault": "extrinsic stacking fault on (0 0 0 1)", "series": ["The extrinsic stacking fault on (0 0 0 1) in hcp crystals", "Planar faults in hcp Re"], "definition": "The energy is the excess over the perfect crystal, for each unit of the fault's area.", "method": "r²SCAN, with plane waves and PAW, in a periodic cell of 13 atoms with no vacuum, and one fault in its 29 Å. The stacking defines the structure, so none was searched for. The atoms and the cell relaxed along the normal, keeping the threefold symmetry. The plane waves faded out smoothly about a cutoff of 420 eV, with Gaussian smearing of 0.2 eV, and energies are taken to zero width. It was relaxed on 22×22×2 k-points, and its energy is on 40×40×4. The DFT code's search for lower electronic states ran on each final structure, and included magnetic ones. PBEsol, RPBE and LDA repeated it as single points on r²SCAN's structures, at 330, 330 and 330 eV. The structures were scaled by 0.997 for PBEsol, 1.009 for RPBE and 0.992 for LDA, which brings the pure host to that functional's own volume. There is no spin–orbit coupling, and no vibration or temperature. Neighbours are listed out to 3.34 Å, or to 1.22 times the nearest one's distance if that is more.", "known_errors": "Against measured intrinsic faults in eight fcc metals, three of them from compilations, the median error was 7% (11 mJ/m²) in r²SCAN, 9% in PBEsol and 21% in RPBE. Other stackings weren't checked, nor any hcp metal but Co. Cells half as long again moved 14 faults' energies by 1.2 mJ/m² (0.5%) on average, and at most by 9 (2.5%). A metal's expansion is an estimate, corrected by the finer mesh's stress and a guessed stiffness, and can differ by 0.05 Å from its relaxed structure's.", "fault_energy_mJ_per_m2": {"r2SCAN": 341, "PBEsol": 376, "RPBE": 337, "LDA": 399}, "agreement": "The methods agree on the sign. They span 62, or 17% of their mean size.", "at_the_fault_r2SCAN": {"energy_for_each_cell_of_the_plane_meV": 140.2, "area_of_that_cell_ang2": 6.59, "on_the_coarser_mesh_mJ_per_m2": 341, "expansion_along_the_normal_ang": 0.02, "before_relaxing_mJ_per_m2": 347, "layers_by_cubic_or_hexagonal_stacking": "hhhhhccchhhhh", "nearest_inequivalent_atoms": [{"element": "Re", "height_ang": -4.47, "stacking": "hexagonal", "neighbours_ang": "6 Re at 2.743, 6 Re at 2.759", "bader_charge_e": 0.03}, {"element": "Re", "height_ang": -2.24, "stacking": "cubic", "neighbours_ang": "3 Re at 2.741, 3 Re at 2.749, 6 Re at 2.759", "bader_charge_e": -0.02}, {"element": "Re", "height_ang": 0.0, "stacking": "cubic", "neighbours_ang": "6 Re at 2.749, 6 Re at 2.759", "bader_charge_e": -0.01}]}, "perfect_crystal_r2SCAN": {"space_group": "P6_3/mmc (194)", "unstrained_cell_to_which_the_indices_refer": {"a_ang": 2.759, "b_ang": 2.759, "c_ang": 4.461, "alpha": 90.0, "beta": 90.0, "gamma": 120.0}, "bulk_modulus_at_fixed_shape_and_sites_GPa": 387, "atoms": [{"element": "Re", "neighbours_ang": "6 Re at 2.741, 6 Re at 2.759", "bader_charge_e": 0.0}]}, "structure_r2SCAN": {"space_group": "P-3m1 (164)", "cell_ang": [[2.759, 0.0, 0.0], [1.379, 2.389, 0.0], [0.0, 0.0, 29.016]], "atoms_ang": ["Re 0.000 0.000 -0.005", "Re 1.379 0.796 2.214", "Re 0.000 0.000 4.455", "Re 1.379 0.796 6.677", "Re 0.000 0.000 8.911", "Re 1.379 0.796 11.142", "Re 2.759 1.593 13.383", "Re 0.000 0.000 15.624", "Re 1.379 0.796 17.855", "Re 0.000 0.000 20.089", "Re 1.379 0.796 22.310", "Re 0.000 0.000 24.551", "Re 1.379 0.796 26.770"]}, "run_times": ["r²SCAN relaxation of the perfect crystal, in the DFT code (2 atoms): 23 s on 8 vCPUs (AMD EPYC).", "r²SCAN relaxation of a fault, with single points of it and of the perfect crystal, in the DFT code (13 atoms): 304 s on 16 vCPUs (Intel Xeon).", "PBEsol search for the perfect crystal's volume, in the DFT code (2 atoms): 11 s on 8 vCPUs (AMD EPYC).", "PBEsol single points on r²SCAN's structures, in the DFT code (13 atoms): 150 s on 16 vCPUs (Intel Xeon).", "RPBE search for the perfect crystal's volume, in the DFT code (2 atoms): 14 s on 8 vCPUs (AMD EPYC).", "RPBE single points on r²SCAN's structures, in the DFT code (13 atoms): 90 s on 16 vCPUs (Intel Xeon).", "LDA search for the perfect crystal's volume, in the DFT code (2 atoms): 24 s on 8 vCPUs (Intel Xeon).", "LDA single points on r²SCAN's structures, in the DFT code (13 atoms): 101 s on 16 vCPUs (AMD EPYC 9755)."]}